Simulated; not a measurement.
{"formula": "CsNaU2O7", "space_group": "P4/mmm", "property": "refractive index and optical absorption", "method": {"name": "r²SCAN by independent particles, moved to HSE06's gap, without excitons, local fields, phonons or spin–orbit coupling", "program": "dft", "known_error": "In our tests on 54 crystals with direct gaps over 1.2 eV, it missed the refractive index measured below the gap by 3% on average, while Abbe numbers were about a quarter too high, and absorption near the edge was often only half the measured."}, "notes": ["The onsets share the error of HSE06's gap. In our three tests on gaps that end in an empty f level, HSE06 without spin–orbit coupling lay 0 to 1.1 eV above the measured optical gap.", "The remaining notes are on the crystal's structure and ground state.", "Where empty 5f levels set the gap, that in r²SCAN can be far narrower than a hybrid functional's, and we haven't tested it against measurement.", "With spin–orbit coupling a gap in r²SCAN is usually too narrow, so it needn't be nearer the real one than the gap without."], "caution": "Some of these results are doubtful; see the notes after them.", "values": {"refractive_index_at_long_wavelengths": 1.98, "electronic_permittivity": 3.91, "refractive_index_at_589_nm": 2.04, "refractive_index_at_589_nm_by_polarisation": {"across c": 2.04, "along c": 2.03}, "birefringence_at_long_wavelengths": 0.001, "birefringence_at_589_nm": 0.015, "abbe_number": 22, "onset_of_direct_absorption_at_1_per_μm_eV": 4.44, "onset_above_band_gap_eV": 0.87, "onset_of_direct_absorption_at_10_per_μm_eV": 4.55, "direct_absorption_at_589_nm_per_μm": 0, "efficiency_of_an_ideal_solar_cell_0.5_μm_thick_by_direct_absorption_percent": 0.0}, "structure": {"cell": {"a": 4.237, "c": 10.924}, "sites": [["Cs", "1a", 0, 0, 0], ["Na", "1b", 0, 0, 0.5], ["U", "2h", 0.5, 0.5, 0.3085], ["O", "1d", 0.5, 0.5, 0.5], ["O", "2h", 0.5, 0.5, 0.1363], ["O", "4i", 0, 0.5, 0.325]], "relaxed_in": "r²SCAN", "starting_structure": "a calculated one from the Alexandria database"}, "ground_state": {"method": "r²SCAN", "program": "dft", "energy_above_hull_meV_per_atom": 56, "magnetic_order": "none"}, "notes_on_the_results": {"notes": ["Every transition is moved up by 1.70 eV, which makes the least direct gap 3.73 eV, as in HSE06. The band gap in HSE06 is 3.57 eV, and without phonons nothing is absorbed between the two.", "The transition across r²SCAN's least direct gap, at Γ, is forbidden or nearly so: its Kane energy 2|p|²/m is under 0.01 eV. No transition at that point up to 3.0 eV higher has a mean Kane energy of 1 eV.", "Direct absorption that is under 1 per μm, but can still matter in a thick piece, begins at the least direct gap of 3.73 eV.", "Some polarisation reaches 1 per μm at 4.43 eV, and at 4.62 eV all of them do, a spread of 0.18 eV. By axis, it is first reached at 4.43 eV across c and 4.62 eV along c.", "Up to 11 eV, the mean ε₂, smoothed by 0.1 eV, has 5 peaks, of which the lowest in energy and the most prominent are 4.2 at 4.9 eV, 5.5 at 6.7 eV, 3.7 at 7.7 eV and 4.0 at 9.0 eV.", "With an empty 5f shell, the real absorption can begin far under HSE06's gap. UO₃'s begins about 1 eV under it (Wei et al., Chem. Sci. 16, 6744, 2025), and uranyl salts absorb from 2.5 eV (Skrodzki et al., Sci. Rep. 8, 11629, 2018), though our HSE06 gives UO₂F₂ a gap of 5.0 eV. If p, d or f levels of uranium form a band edge, spin–orbit coupling mixes them, which can brighten a weak or forbidden transition, though not one that parity forbids, and can shrink the spread between polarisations. r²SCAN misplaces the f levels of uranium, so the transitions from or to them are unreliable.", "Spin–orbit coupling, which is left out, narrows the least direct gap by 0.48 eV, and may move the onsets by as much. A solar cell's efficiency could be far from this one."]}, "run_times": {"this_property": ["HSE06 single point (11 atoms, 64 k-points): 38 s on 16 vCPUs (Intel Xeon).", "r²SCAN single point with independent-particle optics (11 atoms, 100 k-points, 50-point k-mesh for the optics, 108 bands, k·p interpolation between the k-points): 75 s on 4 vCPUs (Intel Xeon).", "r²SCAN single point with independent-particle optics (11 atoms, 100 k-points, 1 k-point for the optics, 42 empty bands): 21 s on 4 vCPUs (Intel Xeon).", "Together these used 17 vCPU-minutes."]}}